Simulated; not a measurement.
{"formula": "Rb3AmF8", "space_group": "I4/mmm", "property": "effective masses", "method": {"name": "r²SCAN without spin–orbit coupling or phonons, as the bare bands' conductivity masses, averaged over each edge's carriers at 300 K", "program": "The DFT code and BoltzTraP2 26.3.1"}, "notes": ["A carrier's mass is the harmonic mean over directions.", "The distance to the next band is the least at one k-point, among the states within 0.1 eV of the edge.", "A density-of-states mass is that of one band with both spins which would hold as many carriers.", "The moments are held in their order, which a real crystal may have lost at 300 K. Another order, even of nearly the same energy, can halve or double a heavy mass.", "Values are capped at 50 mₑ. A heavier mass is only rough, and the interpolation's noise can make it far too light.", "In reality an actinide's 5f bands are much changed by spin–orbit coupling and by correlation, which are left out, so the figures for any edge that is made of them are only a rough guide.", "Coordinates of k are in the reciprocal axes of the conventional cell.", "The remaining notes are on the crystal's structure and ground state.", "Nearly all the compounds of Am from which the hull is built are copies of like elements' compounds, so a missing competing phase is likelier than usual.", "A partly filled 5f shell has several states in r²SCAN, and a calculation can end in one that is up to 0.1 eV per atom above the lowest, with another gap and another ranking of the magnetic orders. In our tests against measurement, r²SCAN bound trivalent americium too weakly, by about 0.8 eV for each Am atom, and tetravalent by 0.4. So it can make americium divalent where it really isn't.", "r²SCAN puts the filled 5f levels of americium too high and the empty ones too low, so the real gap may be much wider than r²SCAN's, as it was by 1.5 to 2 eV in our tests of three dioxides.", "r²SCAN can choose the wrong magnetic order, or give one to a crystal that really has none."], "caution": "Some of these results are doubtful; see the notes after them.", "structure": {"cell": {"a": 6.111, "c": 12.242}, "sites": [["Rb", "2a", 0, 0, 0], ["Rb", "4d", 0, 0.5, 0.25], ["Am", "2b", 0, 0, 0.5], ["F", "16m", 0.2045, 0.2045, 0.3951]], "relaxed_in": "r²SCAN", "starting_structure": "a guess, made by putting other elements into another crystal's structure, with its cell estimated from like compounds, by learned potentials and a fit to DFT's volumes"}, "values": {"electron_mass_mₑ": 44, "electron_masses_by_direction_mₑ": {"in the ab plane": 31, "along c": "over 50"}, "electron_density_of_states_mass_mₑ": 19, "effective_density_of_conduction_states_at_300_K_per_cm3": 2.1e+21, "conduction_bottom_at": "zone-boundary point k = (0.5, 0, 0.5)", "distance_to_the_next_conduction_band_of_its_spin_eV": 0.0, "distance_to_the_conduction_bottom_of_the_other_spin_eV": 1.39, "hole_mass_mₑ": 15, "hole_masses_by_direction_mₑ": {"in the ab plane": 30, "along c": 7.3}, "hole_density_of_states_mass_mₑ": 9.3, "effective_density_of_valence_states_at_300_K_per_cm3": 7.1e+20, "valence_top_at": "Γ", "distance_to_the_next_valence_band_of_its_spin_eV": 0.52, "distance_to_the_valence_top_of_the_other_spin_eV": 0.66}, "ground_state": {"method": "r²SCAN", "program": "dft", "energy_above_hull_meV_per_atom": 0, "magnetic_order": "ferromagnetic", "kind_of_order_is_decided_in_this_method": false}, "notes_on_the_results": {"notes": ["Electrons, whose edge lies at the zone-boundary point k = (0.5, 0, 0.5): 31.1 mₑ in the ab plane and 320 along c, with a harmonic mean of 44.4. Their density-of-states mass, that of one band with both spins which would hold as many carriers as all their valleys do, is 18.9 mₑ. At the edge's own wavevector, the next band of its spin lies 0.06 eV higher. Among the states within 0.1 eV of the edge, that vertical distance falls to zero. The other spin's edge lies about 1.39 eV higher.", "The gap of these bands, 0.97 eV, is well under HSE06's, 2.45, so their edges may be other states than the real ones, or have other shapes.", "The remaining notes are on the crystal's structure and ground state.", "The ground state's moments on americium are the spins alone, without the orbital moments that spin–orbit coupling brings. The real moments on americium, and their order, may be quite different, or they may vanish.", "The magnetic order is undecided, since the lowest states are too close to rank with confidence."], "on_the_method": {"known_error": "We have no test on magnets or on bands as narrow as its electrons' and holes', whose masses depend strongly on the functional, and whose real carriers often hop as small polarons."}}, "run_times": {"this_property": ["r²SCAN single point with band energies, 4 runs (12 atoms, 6×6×6 k-mesh, spin-polarised): from 17 s (bands at 30 k-points) to 30 s (bands at 127 k-points) on 16 vCPUs, summing to 99 s.", "r²SCAN single point with band energies (12 atoms, 6×6×6 k-mesh, bands at 1 k-point, spin-polarised): 45 s on 4 vCPUs (Intel Xeon).", "BoltzTraP2, band interpolation and Boltzmann transport (12 atoms, 3 bands, 117 irreducible k-points): 3 s on 4 vCPUs (AMD EPYC).", "Together these used 30 vCPU-minutes."]}}